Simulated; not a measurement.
{"formula": "KNa2P3O9", "space_group": "P-1", "property": "point defect", "of": {"defect": "F on O's site", "site": ["O", "2i", 0.3943, 0.1067, 0.2294]}, "method": {"name": "r²SCAN supercell at one k-point, searched from several starting structures in PBEsol, corrected for its size, and set against HSE06's band edges", "program": "VASP 6.6.1, with our DFT code for the band edges and the permittivity, and pydefect 0.10.1 for the correction"}, "notes": ["The remaining notes are on the crystal's structure and ground state.", "The gap in r²SCAN is typically 20 to 30% too narrow, by our tests."], "caution": "Some of these results are doubtful; see the notes after them.", "values": {"host_band_gap_eV": 7.16, "stable_charges": [1, -1], "transition_levels": [{"charges": "+1/-1", "above_valence_band_eV": 4.52, "below_conduction_band_eV": 2.64}], "formation_energy_with_fermi_level_at_valence_band_top_eV": {"+1": -2.63, "0": 2.27, "-1": 6.41}, "formation_energy_with_fermi_level_in_mid_gap_eV": 0.95, "growth_for_these_energies": {"favours_the_defect": "most", "chemical_potentials_from_elements_at_0_K_eV": {"F": -3.61, "O": -3.25}, "in_equilibrium_with": ["elemental P", "solid NaPO₃ from the Materials Project", "solid KNaP₂O₆ (structure by analogy)", "solid NaF from the Materials Project", "solid K₂P₂O₅F₂ from the Materials Project"]}, "capture_of_a_carrier": {"charge_before": -1, "captures": "hole", "zero_phonon_line_eV": 4.14, "relaxation_energy_eV": 2.11, "mean_phonon_energy_meV": 54, "huang_rhys_factor": 38.8, "classical_barrier_to_nonradiative_capture_eV": 0.49, "emission_peak_if_radiative_eV": 2.03, "emission_width_at_300_K_eV": 0.9}}, "structure": {"cell": {"a": 6.728, "b": 6.878, "c": 9.449, "alpha": 86.91, "beta": 70.04, "gamma": 75.55}, "sites": [["K", "2i", 0.1588, 0.4648, 0.1628], ["Na", "2i", 0.2274, 0.9273, 0.8294], ["Na", "2i", 0.2851, 0.2166, 0.4869], ["P", "2i", 0.237, 0.7448, 0.4763], ["P", "2i", 0.2931, 0.9547, 0.1942], ["P", "2i", 0.3746, 0.3877, 0.7811], ["O", "2i", 0.0623, 0.6496, 0.5671], ["O", "2i", 0.1492, 0.8723, 0.3503], ["O", "2i", 0.1576, 0.0042, 0.0963], ["O", "2i", 0.248, 0.2659, 0.7386], ["O", "2i", 0.2583, 0.5785, 0.8697], ["O", "2i", 0.3326, 0.867, 0.548], ["O", "2i", 0.3943, 0.1067, 0.2294], ["O", "2i", 0.4317, 0.5682, 0.3662], ["O", "2i", 0.479, 0.7483, 0.1264]], "relaxed_in": "r²SCAN", "starting_structure": "a measured one from the Crystallography Open Database"}, "ground_state": {"method": "r²SCAN", "program": "our DFT code", "energy_above_hull_meV_per_atom": 1, "magnetic_order": "none"}, "notes_on_the_results": {"notes": ["Charges from +1 to −1 were calculated, in a supercell of 90 atoms whose images lie 10.8 Å apart. There, at one mean-value k-point, away from Γ, VASP relaxed 13 defect structures with PBEsol, and then, with r²SCAN, the best at each charge that the defect held. A relaxation stops, often at its first step in the second functional, once it is predicted to gain under 4 meV more in the first or 8 meV in the second, and that gain is counted. One that runs out of steps may have up to 50 meV left. The size correction (after Kumagai and Oba) uses a static permittivity of 5.4 to 6.7 by axis. Of three sites it is on the one that is lowest at a charge of +1, by 0.12 and 1.28 eV in PBEsol. Its other charges were started only there, and on another site its levels may differ. Of the nine sites that O has, only three were calculated.", "Aligned by the mean electrostatic potential, HSE06's valence-band top lies 0.84 eV below r²SCAN's, and its conduction-band bottom 0.29 eV above r²SCAN's, whose gap is 6.02 eV with the supercell's settings. Unless it is said below, a deep level stays put while those edges move, so its depth changes by that edge's shift.", "The level (+1/−1) takes more than one electron at once (negative U), and there the charge 0 lies 0.38 eV higher.", "At a charge of +1, it has 1 P at 1.57 Å, where O had 1 P at 1.49 Å. At a charge of −1, it has 2 Na at 2.09 to 2.17 Å and 1 K at 2.45 Å, where O had 1 P at 1.49 Å and 1 Na at 2.36 Å (of which 1 P is now 2.67 Å away), and lies 1.1 Å off the site.", "These energies put the crystal 1 meV per atom above its competing phases of other formulas, which is within the functional's error, so it is taken as level with them, which narrows the chemical potentials' range or fixes them.", "At a charge of −1 the defect can capture a hole from the valence-band top, which frees 4.14 eV. The atoms then move, by 4.8 amu^½ Å in mass-weighted distance, and give 2.11 eV to phonons, so the emission peaks at 2.03 eV. Of that relaxation, 0.50 eV is the correction for the cell's size, mostly for the ions' polarisation beyond it. The motion and its forces are only those within the cell. By the forces that set off that motion, the phonons' mean energy is 54 meV, and so the Huang–Rhys factor is 39. That makes the band 0.80 eV wide at half its height in the cold, and 0.90 eV at 300 K. The two states' parabolas cross 0.49 eV up, which is the classical barrier to capture without light. Any error in HSE06's gap passes into these energies. This capture is at the level (0/−1), 4.14 eV above the valence-band top and 3.02 eV below the conduction-band bottom. That isn't among the levels above, since the state at a charge of 0 misses being stable by 0.38 eV where it comes nearest. In that state, with one unpaired electron and 82% of the atoms' spin on one P, one F and one O, it has 1 P at 1.83 Å, 2 Na at 2.28 to 2.48 Å and 1 K at 2.59 Å, where O had 1 P at 1.49 Å, 2 Na at 2.36 to 2.39 Å and 1 K at 2.75 Å, and lies 0.5 Å off the site. Stiff modes rule the phonons' mean energy, so the Huang–Rhys factor is a lower bound. The hole is taken from its band's edge, though by this method it first traps itself in this crystal, by 1.23 eV, which would lower the zero-phonon line by as much. In our tests in GaN, this method's emission peaks were 0.15 to 0.9 eV too low.", "F₂ and O₂ are taken as no richer than at 1000 K and 1 bar, and all else is at 0 K. With the Fermi level less than 2.63 eV above the valence-band top, or less than 0.75 eV below the conduction-band bottom, its energy is below zero, so it would form until it had pushed the Fermi level back.", "Only the nearest neighbours are listed, so longer bonds may be left out. HSE06 often makes so wide a gap too narrow, by a few tenths of an eV or, in the widest, by over 2 eV, so levels may lie further from one edge or both than is given, and one just inside the true gap may be missed. The edges' error also passes into the formation energies of charged states, and of those with a shallow or localised carrier."], "on_the_method": {"known_error": "Twenty donors' levels were 0.15 eV from measured ones on average, but the seven deeper than 0.1 eV were 0.4 off and the worst 1.4; formation energies were 0.5 eV off for Schottky and Frenkel pairs, nearly all in halides, and a like calculation of neutral oxygen vacancies was 0.8 eV off."}}, "run_times": {"this_property": ["Our DFT code, r²SCAN single point (30 atoms, 24 k-points): 23 s on 4 vCPUs (AMD EPYC).", "Our DFT code, HSE06 single point with band energies (30 atoms, 18 k-points, bands at 3 k-points): 2.1 min on 16 vCPUs (AMD EPYC).", "Our DFT code, r²SCAN single point with band energies (30 atoms, 60 k-points, bands at 4 k-points): 13 s on 16 vCPUs (AMD EPYC).", "Our DFT code, r²SCAN DFPT Γ-point phonons, permittivity and Born charges with their ground state (30 atoms, 24 k-points, further k-points of its own for the field's response): 87 s on 16 vCPUs (AMD EPYC).", "pydefect, finite-size charge corrections, 13 runs: 2 to 3 s each on 4 vCPUs, summing to 32 s.", "Its runs, timed or not, include those on the perfect crystal, and any on an element, but not those behind its hull of competing phases."]}}